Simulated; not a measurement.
{"formula": "YAg(SO4)2", "space_group": "R-3", "property": "refractive index and optical absorption", "method": {"name": "r²SCAN by independent particles, moved to HSE06's gap, without excitons, local fields, phonons or spin–orbit coupling", "program": "dft", "known_error": "In our tests on 54 crystals with direct gaps over 1.2 eV, it missed the refractive index measured below the gap by 3% on average, while Abbe numbers were about a quarter too high, and absorption near the edge was often only half the measured."}, "notes": ["The remaining notes are on the crystal's structure and ground state.", "r²SCAN puts Cu's and Ag's filled d levels too high, so such a compound's gap is typically 0.8 to 1.5 eV too narrow, and can close."], "caution": "Some of these results are doubtful; see the notes after them.", "structure": {"cell": {"a": 4.992, "c": 21.536}, "sites": [["Ag", "3a", 0, 0, 0], ["Y", "3b", 0, 0, 0.5], ["S", "6c", 0, 0, 0.2542], ["O", "6c", 0, 0, 0.3213], ["O", "18f", -0.0016, 0.2783, 0.2292]], "relaxed_in": "r²SCAN", "starting_structure": "a calculated one from the Alexandria database"}, "values": {"refractive_index_at_long_wavelengths": 1.69, "electronic_permittivity": 2.86, "refractive_index_at_589_nm": 1.71, "refractive_index_at_589_nm_by_polarisation": {"across c": 1.7, "along c": 1.72}, "birefringence_at_long_wavelengths": 0.013, "birefringence_at_589_nm": 0.014, "abbe_number": 69, "onset_of_direct_absorption_at_1_per_μm_eV": 6.24, "onset_above_band_gap_eV": 0.57, "onset_of_direct_absorption_at_10_per_μm_eV": 7.64, "direct_absorption_at_589_nm_per_μm": 0, "efficiency_of_an_ideal_solar_cell_0.5_μm_thick_by_direct_absorption_percent": 0.0}, "ground_state": {"method": "r²SCAN", "program": "dft", "energy_above_hull_meV_per_atom": 51, "magnetic_order": "none"}, "notes_on_the_results": {"notes": ["Every transition is moved up by 1.45 eV, which makes the least direct gap 5.81 eV, as in HSE06. The band gap in HSE06 is 5.67 eV, and without phonons nothing is absorbed between the two.", "The transition across r²SCAN's least direct gap, at Γ, is forbidden or nearly so: its Kane energy 2|p|²/m is under 0.01 eV. The first transition at that point whose mean Kane energy is 1 eV or more lies 2.08 eV higher.", "Direct absorption that is under 1 per μm, but can still matter in a thick piece, begins at the least direct gap of 5.81 eV.", "Some polarisation reaches 1 per μm at 6.16 eV, and at 6.83 eV all of them do, a spread of 0.68 eV. By axis, it is first reached at 6.16 eV across c and 6.83 eV along c.", "Up to 13 eV, the mean ε₂, smoothed by 0.1 eV, has peaks of 3.2 at 10.5 eV and 4.3 at 12.1 eV.", "Spin–orbit coupling, which is left out, narrows the least direct gap by 0.14 eV, and may move the onsets by as much.", "The onsets share the error of HSE06's gap. In our tests on crystals other than halides to which it gave 4 to 6 eV, HSE06 missed 14 measured band gaps by 0.4 eV on average, nearly always too narrow, and 28 edges of absorption by as much, either way.", "The remaining notes are on the crystal's structure and ground state.", "The crystal lies 51 meV per atom above another structure of this formula, one built by analogy with a form of NaErS₂O₈, in space group P2_1/m."]}, "run_times": {"this_property": ["HSE06 single point (12 atoms, 32 k-points): 10 s on 16 vCPUs (AMD EPYC).", "r²SCAN single point with independent-particle optics (12 atoms, 108 k-points, 85 bands, k·p interpolation between the k-points): 31 s on 4 vCPUs (AMD EPYC).", "r²SCAN single point with independent-particle optics (12 atoms, 108 k-points, 1 k-point for the optics, 26 empty bands): 11 s on 4 vCPUs (AMD EPYC).", "Together these used 5.5 vCPU-minutes."]}}